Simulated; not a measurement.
{"formula": "Gd4GaSbS9", "space_group": "Aea2", "property": "relaxed structure and ground state", "method": {"name": "PBE", "program": "dft", "in_general": "The crystal is relaxed with density functional theory in a plane-wave PAW code, using PBE, a GGA functional, with spin. DFT starts from a learned potential's guess (PET-MAD or PET-OMat) where that lies near the starting structure, and from the starting structure too where the guess goes far. A few collinear magnetic orders are tried wherever a moment survives, and the relaxation keeps the starting symmetry unless such an order lowers it. All this is at 0 K, for perfectly ordered crystals, without zero-point energy, spin–orbit coupling, a Hubbard U or long-range dispersion forces."}, "caution": "Some of these results are doubtful; see the notes after them.", "structure": {"cell": {"a": 13.639, "b": 13.989, "c": 14.315}, "sites": [["Gd", "8b", 0.0992, 0.1723, 0], ["Gd", "8b", 0.1046, 0.1097, 0.4527], ["Gd", "8b", 0.1861, 0.1651, 0.7189], ["Gd", "8b", 0.1881, 0.3905, 0.4915], ["Ga", "8b", 0.0906, 0.3944, 0.2281], ["Sb", "8b", 0.1131, 0.4185, 0.7657], ["S", "4a", 0, 0, 0.0054], ["S", "4a", 0, 0, 0.636], ["S", "8b", 0.013, 0.1944, 0.8199], ["S", "8b", 0.0702, 0.2541, 0.5756], ["S", "8b", 0.0822, 0.0931, 0.2571], ["S", "8b", 0.0994, 0.4088, 0.9382], ["S", "8b", 0.1892, 0.3011, 0.1331], ["S", "8b", 0.198, 0.4861, 0.3159], ["S", "8b", 0.2452, 0.2326, 0.3869], ["S", "8b", 0.2461, 0.0581, 0.0709]], "relaxed_in": "PBE", "starting_structure": "a measured one from the Crystallography Open Database", "before_relaxation": {"space_group": "Aea2", "cell": {"a": 13.573, "b": 13.896, "c": 14.098}, "sites": [["Gd", "8b", 0.101, 0.172, 0], ["Gd", "8b", 0.1039, 0.1115, 0.4466], ["Gd", "8b", 0.1817, 0.1657, 0.7164], ["Gd", "8b", 0.1859, 0.3907, 0.4893], ["Ga", "8b", 0.0923, 0.3948, 0.2267], ["Sb", "8b", 0.1127, 0.4204, 0.7597], ["S", "4a", 0, 0, 0.0077], ["S", "4a", 0, 0, 0.6365], ["S", "8b", 0.0072, 0.1948, 0.8212], ["S", "8b", 0.0677, 0.253, 0.5746], ["S", "8b", 0.0815, 0.0936, 0.2481], ["S", "8b", 0.0994, 0.41, 0.9325], ["S", "8b", 0.19, 0.3021, 0.1313], ["S", "8b", 0.1973, 0.4885, 0.314], ["S", "8b", 0.2459, 0.2342, 0.3832], ["S", "8b", 0.249, 0.0572, 0.0691]]}}, "values": {"volume_Å3_per_atom": 22.76, "density_g_per_cm3": 5.39, "formation_energy_eV_per_atom": -1.565, "band_gap_eV": 1.54, "least_direct_gap_eV": 1.54, "magnetic_order": "antiferromagnetic", "net_spin_moment_μB_per_formula_unit": 0.0, "largest_atomic_spin_moment_μB": 6.89}, "measured": ["Measured at an unlisted temperature: a = 13.573 Å, b = 13.896 Å and c = 14.098 Å (Chen et al., Journal of the American Chemical Society, 2011; COD 4105841). The relaxed volume is 2.7% larger. In the measured cell, the relaxed fractional coordinates put every atom within 0.10 Å of its measured place."], "notes_on_the_results": {"notes": ["Relaxed Gd₄GaSbS₉: space group Aea2, 60 atoms in the primitive cell, 22.76 Å³ per atom, 5.39 g/cm³", "Neighbours: Gd1 has 7 S (6 at 2.75 to 2.89 and 1 at 3.42 Å) [2 more S at 3.85 to 3.94 Å]. Gd2 has 7 S (6 at 2.72 to 2.83 and 1 at 3.36 Å) [2 more S at 3.70 to 3.75 Å]. Gd3 has 8 S (6 at 2.75 to 2.87 and 2 at 3.36 to 3.63 Å). Gd4 has 7 S at 2.72 to 3.01 Å [1 more S at 3.87 Å]. Ga has 4 S at 2.30 to 2.33 Å [GaS₄ tetrahedron, angles 105 to 113°]. Sb has 4 S (2 at 2.48, 1 at 2.67 and 1 at 2.84 Å) [SbS₄, all to one side, with angles of 80 to 160°]. S1 has 4 Gd (2 at 2.77 and 2 at 2.99 Å). S2 has 2 Ga at 2.33 Å (111° apart) and 4 Gd (2 at 3.36 and 2 at 3.63 Å). S3 has 1 Ga at 2.30 Å and 2 Gd at 2.80 and 2.85 Å. S4 and S9 have 4 Gd at 2.72 to 2.87 Å. S5 has 2 Sb at 2.48 and 2.67 Å and 2 Gd at 2.83 and 3.36 Å. S6 has 1 Sb at 2.48 Å and 4 Gd (3 at 2.80 to 3.01 and 1 at 3.42 Å). S7 has 1 Ga at 2.31 Å and 3 Gd (1 at 2.83, 1 at 2.89 and 1 at 2.91 Å). S8 has 1 Ga at 2.32 Å, 1 Sb at 2.84 Å and 2 Gd at 2.85 and 2.87 Å. S10 has 4 Gd (1 at 2.72, 2 at 2.75 and 1 at 2.76 Å). The shortest Gd–Sb distance is 3.74 Å, Sb–Sb 3.83 Å, Ga–Ga 3.85 Å and Gd–Ga 3.87 Å.", "Formation energy: −1.565 eV per atom, from hcp Gd (space group P6_3/mmc, antiferromagnetic in PBE, unlike the real metal), α-Ga (space group Cmce), rhombohedral Sb (space group R-3m) and orthorhombic S₈ (space group Fddd).", "Magnetism: undecided, since the lowest states are too close to rank with confidence. One has a net moment of 3.5 μB per formula unit, and the results here are for another, which is antiferromagnetic, with no net moment. Spins are parallel out to 4.02 Å, and opposed in all of the Gd2–Gd3 pairs at 4.04 Å and in all of the Gd1–Gd4 pairs at 4.13 Å. The spins form alternating (100) layers, 1.2 to 2.8 Å apart. The pairs that S bridges at over 140° are Gd–S–Gd at 5.30 to 6.86 Å (142 to 177°), all opposed; and Gd–S–Gd at 5.48 to 6.71 Å (146 to 161°), all parallel. The moments within atomic spheres, whose radii are about 0.4 of each atom's shortest bond and so grow with it, are Gd1 ±6.89, Gd2 ±6.89, Gd3 ±6.89, Gd4 ±6.89 μB.", "This is the lowest state found from 67 collinear starts. On the structure relaxed from parallel spins, rougher runs with fewer k-points give the states these energies in meV per Gd, by the share of pairs that are opposed: all of Gd1–Gd4 at 4.02 Å, all of Gd2–Gd3 at 4.04 Å, none of Gd1–Gd2 at 4.19 Å, none of Gd3–Gd4 at 5.30 Å, all at 5.32 Å and all of Gd1–Gd1 at 5.53 Å, −3.2; none of Gd1–Gd4 at 4.02 Å, all of Gd2–Gd3 at 4.04 Å, half of Gd1–Gd2 at 4.19 Å, all of Gd3–Gd4 at 5.30 Å, none at 5.32 Å and all of Gd1–Gd1 at 5.53 Å, −3.1; this order (none of Gd1–Gd4 at 4.02 Å, all of Gd2–Gd3 at 4.04 Å, all of Gd1–Gd2 at 4.19 Å, all of Gd3–Gd4 at 5.30 Å, all at 5.32 Å and all of Gd1–Gd1 at 5.53 Å), −3.1; parallel, 0. With the full k-points, and relaxed only where that promised a gain, this state lies 3.0 meV per Gd below parallel spins. Relaxing this order promised next to no gain, so its structure is the one to which the parallel start relaxed. The order that is lowest in the list has no final run to set against this one, so the pattern of the opposed spins is in doubt. The list leaves out further states, from −3.0 up.", "Band gap (PBE): 1.54 eV, direct, at a point near k = (0.35, 0.02, 0). The conduction bands are as low at Γ, to within 0.01 eV. Here k is in the reciprocal axes of the conventional cell."], "on_the_method": {"caveats": ["Relaxing this order promised next to no gain, so its structure is the one to which the parallel start relaxed. The order that is lowest in the list has no final run to set against this one, so the pattern of the opposed spins is in doubt."]}}, "run_times": {"this_calculation": ["The learned potential PET-OMat, first guess at the structure, which DFT may not use (60 atoms): 10 s on 4 vCPUs (Intel Xeon).", "PBE single point, 43 runs (spin-polarised): from 12 s (60 atoms, 4 k-points, light settings) to 3.5 min (60 atoms, 32 k-points) on 16 vCPUs, summing to 25 min.", "PBE single point, 28 runs (60 atoms, 4 k-points, spin-polarised, light settings): 30 to 86 s each on 4 vCPUs, summing to 22 min.", "PBE relaxation (60 atoms, 8 k-points, spin-polarised, 6 steps): 95 s on 16 vCPUs (AMD EPYC).", "PBE single point with band energies, 3 runs (60 atoms, 32 k-points, spin-polarised): from 3.0 min (bands at 30 k-points) to 3.4 min (bands at 33 k-points) on 16 vCPUs (AMD EPYC), summing to 9.7 min.", "Together these used 11 vCPU-hours."]}}